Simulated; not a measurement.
{"molecule": "Fe(C6H6)(C4H6)", "what": "The cross section and rate for the ionisation of (benzene)(butadiene)iron by electrons, with its polarisability, in the gas", "formula": "C10H12Fe", "ligands": {"C6H6": "benzene", "C4H6": "butadiene"}, "about": "Each species is calculated as one molecule in vacuum, in its lowest form found. Molecules are chosen to fill series, and some have never been made.", "method": {"structure": "The lowest form found of the neutral, a singlet, from starts that the learned potential OrbMol-v2 proposed. It was relaxed in ωB97X-D3(BJ), in PySCF.", "cross_section": "The binary-encounter-Bethe (BEB) model of Kim and Rudd (Phys. Rev. A 50, 3954), a formula with no fitted constant, on the binding and kinetic energies of Hartree–Fock orbitals from PySCF 2.15.1. Those are in def2-TZVP. The level with the largest share (55%) of the orbital that ωB97X-D3(BJ)'s ion lacks is moved to ωB97M-V's vertical ionisation energy, as is any that lies above that, and the others keep Hartree–Fock's energies, which are often too deep. The rates depend strongly on those levels, so they're rougher than the peak. It's the total over all the ions that a collision gives, but leaves out excitation followed by autoionisation. Orbitals of like energies are listed together. Atoms beyond Ne have that basis uncontracted, and SBKJC core potentials, after Huo and Kim (Chem. Phys. Lett. 319, 576). Ionisation from those cores is left out.", "on_G₀W₀'s_levels": "The same sum, on ωB97X-D3(BJ)'s orbitals in that basis, with their binding energies from PySCF's G₀W₀ (density-fitted, by analytic continuation), and with no level moved. Each estimates a band of the photoelectron spectrum, without spin–orbit coupling, though beyond about 20 eV a real band often breaks up into satellites. Levels that DFT puts deeper than 40 eV only keep DFT's energies, and are marked so. A level's make-up is Löwdin's, in the free atoms' orbitals.", "dipole_and_polarisability": "ωB97M-V without its VV10 term, in PySCF, with all electrons in x2c-TZVPPall and diffuse functions. The polarisability is the electronic part alone, from the dipole in small static fields."}, "checks_against_measurements": ["On 1 measured peak cross section of a transition metal's compound, BEB on Hartree–Fock's levels is off by 0.30 Å² (2.0%), but that is too few to judge. BEB on G₀W₀'s levels is off by 9.7%.", "The rates, and the cross sections away from the peak, aren't checked.", "On 23 measured first photoelectron bands of transition metals' compounds (mostly closed shells), G₀W₀ is off by a mean of 0.25 eV (2.6%) and at most 0.7 eV, which passes the limit of 5% that was set beforehand. Their deeper levels aren't checked.", "On 16 measured polarisabilities (of hydrides, halides, three metallocenes and OsO4), ωB97M-V is off by a mean of 0.31 Å³ (3.6%), which passes the limit of 6% that was set beforehand, as do its trends. It had no case like this one, so this counts as unchecked."], "doubts": ["Some of these results are doubtful; see the notes after them."], "vertical_ionisation_energy_eV": {"ωB97M-V": 6.21, "PBE0-D3(BJ)": 6.19, "r²SCAN-D4": 6.44, "B2GP-PLYP-D3(BJ)": 7.58}, "Hartree–Fock_orbitals_[binding_eV,kinetic_eV,electrons]": [[6.6, 53.1, 2], [8.4, 41.2, 2], [10.5, 106.8, 4, "moved to the ionisation energy"], [11.2, 30.7, 2], [11.5, 73.3, 2], [11.7, 81.6, 2], [12.8, 32.1, 2], [12.9, 53.0, 2], [13.0, 153.5, 2], [13.7, 36.7, 2], [14.6, 39.2, 4], [15.1, 37.8, 2], [15.6, 26.3, 2], [17.4, 34.2, 6], [17.8, 39.3, 2], [18.4, 34.7, 4], [20.6, 30.3, 2], [22.0, 35.4, 2], [23.6, 39.6, 4], [24.9, 39.9, 2], [28.9, 41.5, 6], [32.8, 39.1, 2], [73.0, 103.8, 6], [113.4, 56.3, 2], [305.9, 435.9, 20]], "BEB_cross_section_Å²": {"8 eV": 0.894, "10 eV": 2.26, "12 eV": 3.62, "15 eV": 6.17, "20 eV": 11.0, "30 eV": 18.7, "50 eV": 25.6, "70 eV": 27.3, "100 eV": 26.9, "200 eV": 22.0, "500 eV": 13.3, "1000 eV": 8.14}, "its_peak": {"eV": 78, "Å²": 27.4}, "BEB_rate_coefficient_for_Maxwellian_electrons_m³_per_s": {"kT = 2 eV": {"value": 2.6e-15, "with_the_methods'_highest_and_lowest_ionisation_energies": [1.4e-15, 2.6e-15]}, "kT = 3 eV": {"value": 1.2e-14, "with_the_methods'_highest_and_lowest_ionisation_energies": [7.8e-15, 1.2e-14]}, "kT = 5 eV": {"value": 5e-14, "with_the_methods'_highest_and_lowest_ionisation_energies": [4e-14, 5e-14]}, "kT = 10 eV": {"value": 2.1e-13, "with_the_methods'_highest_and_lowest_ionisation_energies": [1.8e-13, 2.1e-13]}}, "on_G₀W₀'s_levels": {"G₀W₀_levels_[binding_eV,kinetic_eV,electrons,make-up]": [[6.5, 99.6, 2, "46% Fe 3d, 46% C 2p"], [7.0, 134.6, 4, "72% Fe 3d, 25% C 2p"], [7.3, 159.7, 2, "83% Fe 3d"], [8.6, 55.9, 2, "73% C 2p, 20% Fe 3d"], [10.5, 41.4, 4, "86% C 2p"], [10.7, 32.2, 2, "87% C 2p"], [12.3, 34.4, 4, "66% C 2p, 29% H 1s"], [12.7, 38.9, 4, "68% C 2p, 29% H 1s"], [13.1, 35.7, 2, "67% C 2p, 26% H 1s"], [13.7, 30.3, 2, "84% C 2p"], [14.2, 28.0, 2, "77% C 2p"], [15.2, 34.3, 4, "69% C 2p, 25% H 1s"], [15.2, 39.5, 2, "95% C 2p"], [16.1, 29.1, 2, "64% C 2p, 26% H 1s"], [16.2, 35.3, 2, "41% H 1s, 36% C 2p"], [16.9, 35.4, 2, "35% C 2p, 35% H 1s"], [18.0, 28.0, 2, "59% C 2p, 26% H 1s"], [19.7, 37.3, 2, "38% C 2s, 34% C 2p"], [20.1, 39.9, 4, "48% C 2p, 32% C 2s"], [21.9, 41.4, 2, "56% C 2s, 21% C 2p"], [24.1, 43.3, 4, "59% C 2s, 27% C 2p"], [24.9, 40.8, 2, "66% C 2s"], [27.1, 39.4, 2, "66% C 2s"], [62.2, 103.3, 6, "99% Fe 3p", "DFT's"], [97.5, 56.0, 2, "95% Fe 3s", "DFT's"], [279.8, 435.4, 20, "99% C 1s", "DFT's"]], "BEB_cross_section_Å²": {"8 eV": 0.473, "10 eV": 1.52, "12 eV": 3.01, "15 eV": 6.19, "20 eV": 12.3, "30 eV": 21.3, "50 eV": 28.7, "70 eV": 30.4, "100 eV": 29.9, "200 eV": 24.2, "500 eV": 14.6, "1000 eV": 8.97}, "its_peak": {"eV": 76, "Å²": 30.5}}, "in_ωB97M-V": {"dipole_moment_D": 2.39, "mean_polarisability_Å³": 19.8}, "atoms_in_ωB97X-D3(BJ)_Å": "Fe 0.000 0.000 0.000; C 0.688 -1.893 -0.439; C 1.746 -1.096 0.068; C 1.604 -0.383 1.282; C 0.378 -0.438 1.990; C -0.670 -1.264 1.516; C -0.516 -1.976 0.301; H 0.783 -2.391 -1.405; H 2.648 -0.956 -0.531; H 2.395 0.294 1.608; H 0.231 0.175 2.882; H -1.638 -1.263 2.022; H -1.368 -2.517 -0.114; C 0.753 1.341 -1.340; C 0.011 1.970 -0.297; C -1.315 1.494 -0.098; C -1.740 0.446 -0.966; H 0.308 1.196 -2.330; H 1.832 1.536 -1.366; H 0.468 2.651 0.428; H -1.886 1.805 0.782; H -1.580 0.518 -2.047; H -2.663 -0.079 -0.692", "notes_on_the_results": {"doubts": ["The double hybrid lies 1.15 eV outside the other functionals' range for the vertical ionisation energy. Either side may be wrong, as where one determinant describes a species badly.", "In the reference determinant of B2GP-PLYP-D3(BJ), Fe(C6H6)(C4H6)⁺ at the neutral's structure is a mixture of spins (⟨S²⟩ is 1.22, against 0.75 for a pure doublet), which makes B2GP-PLYP-D3(BJ) less sure."]}, "run_times": ["ωB97X-D3(BJ) relaxations of a neutral species, with its vibrations, and its single points in four functionals and with spin–orbit coupling, and its ions at that structure, its Hartree–Fock orbitals and its dipole in small fields, in PySCF (23 atoms): 1,204 s on 16 vCPUs (AMD EPYC).", "ωB97X-D3(BJ) single points of a neutral and its cation, with the neutral's Hartree–Fock orbitals and G0W0 levels, in PySCF (23 atoms): 356 s on 16 vCPUs (Intel Xeon)."]}